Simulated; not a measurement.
{"formula": "Li4MnCl6F", "space_group": "I-4m2", "property": "refractive index and optical absorption", "method": {"name": "r²SCAN+U by independent particles, moved to HSE06's gap, without excitons, local fields, phonons or spin–orbit coupling", "program": "dft", "known_error": "We have no test on magnets, and in our tests on 54 other crystals with direct gaps over 1.2 eV, it missed the refractive index measured below the gap by 3% on average."}, "notes": ["HSE06 can hold up moments and open a false gap in a compound that is really a metal, as many with one d electron or a mixed valence are.", "The onsets share the error of HSE06's gap. In our tests on 44 magnetic insulators of 3d metals, HSE06 missed the measured gap, mostly an edge of absorption, by 0.7 eV on average, and was usually too wide.", "Coordinates of k are in the reciprocal axes of the conventional cell.", "The remaining notes are on the crystal's structure and ground state.", "In our tests on five chlorides and bromides, the gap in r²SCAN with a U was up to 1.5 eV too narrow. We have tested no fluoride, whose gap may be several eV too narrow.", "r²SCAN+U can choose the wrong magnetic order, or give one to a crystal that really has none.", "With a U, an order of the d orbitals can distort a crystal far more than it really does."], "caution": "Some of these results are doubtful; see the notes after them.", "values": {"refractive_index_at_long_wavelengths": 1.81, "electronic_permittivity": 3.27, "refractive_index_at_589_nm": 1.51, "refractive_index_at_589_nm_by_polarisation": {"across c": 1.63, "along c": 1.24}, "birefringence_at_long_wavelengths": 0.084, "birefringence_at_589_nm": 0.383, "abbe_number": null, "onset_of_direct_absorption_at_1_per_μm_eV": 1.54, "onset_above_band_gap_eV": 0.16, "onset_of_direct_absorption_at_10_per_μm_eV": 1.82, "direct_absorption_at_589_nm_per_μm": 3.9, "efficiency_of_an_ideal_solar_cell_0.5_μm_thick_by_direct_absorption_percent": 26.9}, "structure": {"cell": {"a": 6.979, "c": 10.641}, "sites": [["Li", "8i", 0.2832, 0, 0.6473], ["Mn", "2a", 0, 0, 0], ["Cl", "4e", 0, 0, 0.242], ["Cl", "8g", 0.236, 0.236, 0], ["F", "2c", 0, 0.5, 0.25]], "relaxed_in": "r²SCAN+U (U = 1.7 eV on Mn)", "starting_structure": "a calculated one, made by putting other elements into a structure from the Materials Project or the Crystallography Open Database and relaxing it with the learned potential PET-OMat"}, "ground_state": {"method": "r²SCAN+U", "program": "dft", "energy_above_hull_meV_per_atom": 53, "magnetic_order": "ferromagnetic"}, "notes_on_the_results": {"notes": ["Every transition is moved up by 1.07 eV, which makes the least direct gap 1.54 eV, as in HSE06. The band gap in HSE06 is 1.38 eV, and without phonons nothing is absorbed between the two.", "The transition across r²SCAN+U's least direct gap, at the zone-boundary point k = (0.5, 0.5, 0.5), is weak: its Kane energy 2|p|²/m is 0.23 eV, as a mean over polarisations (0.00 across c and 0.70 along c). The first transition at that point whose mean Kane energy is 1 eV or more lies 2.82 eV higher.", "Some polarisation reaches 1 per μm at 1.54 eV, and at 1.69 eV all of them do, a spread of 0.15 eV. By axis, it is first reached at 1.69 eV across c and 1.54 eV along c.", "Up to 9 eV, the mean ε₂, smoothed by 0.1 eV, has 8 peaks, of which the lowest in energy and the most prominent are 2.2 at 1.9 eV, 1.6 at 2.9 eV, 2.0 at 4.6 eV and 1.3 at 6.4 eV.", "Light of 589 nm lies above the direct gap, so the index there is the real part of a complex one, which we haven't tested and which can change fast with the wavelength. The mean index doesn't rise from 656 nm to 486, where it is 1.87 and 1.74, so it has no Abbe number.", "Sunlight (AM1.5G) offers 33.6 mA/cm² above the band gap of 1.38 eV, of which a film 500 nm thick on a mirror, with no reflection at its front, absorbs 27.1 by direct transitions. With only the radiative loss of a perfect absorber with that gap, a film's efficiency would be 26.9%. That is as uncertain as the absorption near the edge.", "The shift exceeds the gap that it corrects, so the strength of the absorption near the edge is uncertain. Where that absorption is strong, the index is uncertain too, even at long wavelengths. In a magnet one shift for all transitions is crude, and those within an ion's own shell, which colour many such crystals, are missing.", "The remaining notes are on the crystal's structure and ground state.", "The crystal's relaxation began in space group F-43m with 12 atoms in the primitive cell, and didn't keep that symmetry.", "The gap depends on the magnetic order: on the k-points of the final runs in r²SCAN+U, an order with opposed spins at +5.6 meV per Mn has a gap about 0.4 eV wider than the given order's."]}, "run_times": {"this_property": ["HSE06 single point with band energies (12 atoms, 3×3×3 k-mesh, bands at 4 k-points, spin-polarised): 76 s on 16 vCPUs (Intel Xeon).", "r²SCAN+U single point with independent-particle optics (12 atoms, 144 k-points, 36-point k-mesh for the optics, 95 bands, k·p interpolation between the k-points, spin-polarised): 2.2 min on 4 vCPUs (Intel Xeon).", "r²SCAN+U single point with independent-particle optics (12 atoms, 144 k-points, 1 k-point for the optics, 21 empty bands, spin-polarised): 99 s on 4 vCPUs (Intel Xeon).", "Together these used 36 vCPU-minutes."]}}